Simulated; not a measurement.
{"formula": "PrRhGe3", "space_group": "I4mm", "property": "plasma frequency and Fermi velocity", "method": {"name": "r²SCAN", "program": "Our DFT code and BoltzTraP2 26.3.1", "known_error": "In our tests on 28 metals, its plasma frequencies missed the measured ones by 13% in the median and were mostly too high, most of all in the magnets Fe and FeSn, at 1.7 and 2.6 times the measured."}, "notes": ["BoltzTraP2 interpolated the bands from 180 irreducible k-points. The sums over the Fermi surface are at 300 K, without spin–orbit coupling. The plasma frequency is Drude's, unscreened. All electrons are taken to have one mean free path λ, which isn't calculated. Correlations that make electrons heavier are left out.", "The remaining notes are on the crystal's structure and ground state.", "Pr is calculated as trivalent, with its 4f electrons held in the core, so their moment and levels are left out. Its PAW file is pslibrary's, regenerated with an added f projector that was set by agreement with VASP."], "values": {"plasma_frequency_eV": 4.03, "rms_fermi_velocity_1e5_m_per_s": 6.39, "resistivity_times_mean_free_path_1e-16_ohm_m2": 20.2, "lowest_plasma_frequency_eV": 4.0, "highest_plasma_frequency_eV": 4.05, "resistivity_times_mean_free_path_along_best_axis_1e-16_ohm_m2": 18.9, "resistivity_times_mean_free_path_along_worst_axis_1e-16_ohm_m2": 20.9}, "structure": {"cell": {"a": 4.418, "c": 10.046}, "sites": [["Pr", "2a", 0, 0, 0], ["Rh", "2a", 0, 0, 0.3404], ["Ge", "2a", 0, 0, 0.579], ["Ge", "4b", 0, 0.5, 0.2377]], "relaxed_in": "r²SCAN", "starting_structure": "a calculated one from the Materials Project"}, "ground_state": {"method": "r²SCAN", "program": "our DFT code", "energy_above_hull_meV_per_atom": 0, "magnetic_order_without_4f_moments": "none"}, "notes_on_the_results": {"notes": ["The plasma frequency is 4.05 eV in the ab plane and 4.00 along c, with a root mean square of 4.03.", "The resistivity times λ is 20.9 × 10⁻¹⁶ Ω m² in the ab plane and 18.9 along c, with a harmonic mean of 20.2."]}, "run_times": {"this_property": ["Our DFT code, r²SCAN single point with band energies, 3 runs (5 atoms, 512 k-points): from 13 s (bands at 89 k-points) to 25 s (bands at 320 k-points) on 4 vCPUs (AMD EPYC), summing to 55 s.", "BoltzTraP2, band interpolation and Boltzmann transport, 2 runs (5 atoms, 3 bands): 6 s (180 irreducible k-points) and 8 s (89 irreducible k-points) on 4 vCPUs (Intel Xeon).", "Together these used 4.6 vCPU-minutes."]}}